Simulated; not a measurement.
{"material": "amorphous SiO₂/largely crystalline HfO₂ with an oxide layer of 75% Y and 25% Sr", "family": "dipole layers between amorphous silica and largely crystalline hafnia", "design": {"dopant": "Sr", "codopant": "Y", "share": 75}, "added_cations_1e14_per_cm2": {"Sr": 1.81, "Y": 5.44}, "method": "Learned potentials made this structure. NEP89 quenched the two films, and PET-MAD relaxed them, and then, with every mass set to 25 u, melted the middle of the stack at 5000 K, held it at 3200 K for 4.5 ps, cooled it to 1400 K in 9 ps and then to 100 K, and relaxed it. r²SCAN at 500 eV (PAW, Γ point, dipole correction) then relaxed it for up to 12 steps, towards 0.12 eV/Å. Atoms tagged 0 stayed where the potentials put them, and those tagged 2 moved as one body. The undoped stacks' and crystalline oxides' values were calculated beforehand in the DFT code, with the same PAW files. A threshold shift is the vacuum step of a blank, which is the same stack with a layer of HfO₂, less this stack's.", "check_against_measurements": "This method missed its check: for six elements, differences between mean shifts were 0.32 V off, where 0.25 was allowed and predicting no change gives 0.44. That supports a large change's direction, and not its size. The other quantities are unchecked. Measured with Sr alone, in other stacks: the most negative of five caps of unknown dose (Kirsch et al., Applied Physics Letters, 2008), whose shifts were 0.25 to 0.6 V in size (Sivasubramani et al., VLSI Symposium 2007). Measured with Y alone, in other stacks: −0.14 V for 0.1 nm of its oxide, and −0.22 V for 0.7 nm (Zheng et al., IEEE Transactions on Electron Devices, 2022).", "limits": "There is no silicon channel, gate metal or fixed charge, and the layer was put at the interface by hand. The potentials have no explicit long-range electrostatics. PET-MAD's energies favour large dipoles more than r²SCAN's do, so it probably exaggerates differences between layers. The slab's free faces can set its gap. The melt's height is fixed by an assumed volume for each oxide, which the added thickness mostly repeats.", "note": "This is one small glass. Its step scatters from glass to glass by 0.6 to 1.2 V, depending on the layer, so only the mean of many is a prediction. A state's shares are as the DFT code divides it among the atoms, and another division would give other shares.", "zero_of_the_shifts": "The blank only adds HfO₂ to HfO₂, which should shift nothing, yet its vacuum step lies 0.26 ± 0.05 V from that of the stack with no layer, for an unknown cause. So the zero of these shifts is unsure by about that much, and those from the blank were mostly more negative than the measured ones.", "threshold_shift_of_all_cells_V": {"mean": -0.587, "standard_error": 0.08, "cells": 128, "mean_from_the_stack_with_no_layer": -0.322}, "r2SCAN": {"vacuum_step_hafnia_less_silica_eV": -1.363, "slab_gap_eV": 4.373, "highest_filled_state_shares": {"O": 0.95, "Si": 0.0, "Hf": 0.04, "Y": 0.01, "Sr": 0.01}, "lowest_empty_state_shares": {"O": 0.41, "Si": 0.0, "Hf": 0.54, "Y": 0.04, "Sr": 0.0}, "threshold_shift_V": -0.564, "largest_force_left_eV_per_angstrom": 0.096, "dopants": {"Sr": {"effective_coordination_number": 6.4, "oxygen_bond_angstrom": 2.626, "share_of_its_oxygens_on_Si": 0.29, "share_of_its_oxygens_on_Hf": 0.79}, "Y": {"effective_coordination_number": 5.21, "oxygen_bond_angstrom": 2.24, "share_of_its_oxygens_on_Si": 0.46, "share_of_its_oxygens_on_Hf": 0.64}}, "Si_O_Si_bridges": 40, "oxygens_on_one_Si": 16, "O_O_bonds": 0}, "structure_from_the_learned_potentials": {"cell_angstrom": [10.5, 10.5, 29.0], "elements": "O O O O Si O O Si Si Si O O Si O O O O Si Si O O O O O Si Si O Si O O O O O Si Si Si O Si Si Si Si O O O O O O Si O O O O O O O O O O Si Si Si O O Si O O Si O O O Si O O O O O Hf O O Hf O O O O Hf O O O O O O O Hf O Hf O Hf O O Hf O O Hf Hf Hf Hf O Hf Hf O O Hf O O Hf O O O O O O Hf Hf O Hf O O O O O Hf Hf Hf O O Hf O Hf O O Hf O O O O Y O Y O O Y O O O Y O O Sr Y O O Y Sr", "tags": "1011010000011000100100010110010101111111100011011001010111101110100100012111122221221221111122111222111211122112121221212111211212122222122112221111111111111111111", "positions_angstrom": [[1.588, 8.245, 12.653], [8.428, 9.501, 7.326], [1.148, 2.784, 9.564], [5.943, 3.672, 12.761], [6.46, 1.243, 5.85], [4.595, 7.966, 13.895], [7.334, 5.438, 5.567], [0.918, 10.482, 6.364], [5.293, 10.36, 8.095], [8.407, 6.592, 6.025], [3.147, 2.494, 5.933], [1.072, 3.923, 12.122], [5.134, 6.517, 13.427], [2.041, 4.934, 5.903], [6.105, 4.55, 7.817], [6.341, 0.931, 7.442], [5.248, 0.074, 9.64], [0.314, 2.493, 8.177], [7.405, 8.448, 8.022], [1.942, 9.64, 10.287], [0.814, 1.424, 7.086], [8.409, 8.034, 5.195], [5.873, 8.886, 7.633], [2.194, 6.225, 10.521], [0.693, 5.272, 6.771], [7.985, 9.29, 10.988], [5.542, 1.278, 12.147], [3.574, 0.929, 5.978], [9.287, 2.164, 8.57], [5.166, 3.05, 10.089], [3.861, 0.274, 7.454], [9.198, 3.596, 16.789], [2.281, 0.068, 5.466], [0.744, 9.341, 9.194], [1.605, 9.694, 11.91], [2.224, 3.272, 13.173], [5.105, 5.358, 14.641], [0.87, 6.35, 9.574], [9.288, 1.293, 9.998], [5.796, 3.888, 14.383], [8.102, 2.724, 16.0], [7.872, 6.982, 7.517], [10.147, 10.115, 5.416], [5.003, 0.852, 5.18], [6.855, 9.318, 12.202], [0.235, 7.848, 9.614], [0.218, 3.897, 7.436], [5.013, 2.743, 11.723], [0.377, 0.132, 12.285], [9.927, 5.966, 6.0], [1.153, 6.205, 7.998], [4.284, 7.913, 10.528], [7.592, 0.254, 5.19], [7.12, 1.919, 16.969], [3.555, 4.084, 7.944], [8.14, 0.452, 10.809], [4.067, 5.976, 12.29], [4.657, 5.474, 9.737], [0.314, 3.612, 10.727], [6.264, 4.364, 6.185], [3.836, 6.43, 10.715], [10.213, 0.035, 9.547], [7.291, 3.959, 15.122], [4.898, 4.13, 8.857], [9.612, 2.533, 11.054], [6.743, 2.852, 5.735], [3.355, 4.049, 6.318], [10.43, 5.118, 10.162], [0.94, 9.397, 7.568], [4.732, 4.597, 5.63], [8.635, 9.6, 5.717], [7.542, 8.596, 9.62], [4.496, 9.6, 22.005], [8.636, 7.807, 20.158], [2.571, 9.171, 17.81], [3.41, 4.353, 20.164], [6.769, 6.208, 19.684], [7.265, 0.854, 23.764], [1.967, 9.599, 21.798], [0.725, 2.601, 23.387], [7.264, 7.857, 23.776], [7.917, 6.276, 18.059], [7.264, 4.35, 23.771], [4.821, 4.355, 23.813], [2.053, 9.639, 19.672], [4.821, 7.849, 23.816], [4.5, 2.603, 22.0], [0.575, 8.023, 19.294], [7.655, 9.461, 18.162], [5.988, 8.105, 19.772], [8.488, 4.798, 20.078], [10.375, 6.466, 17.17], [5.97, 2.601, 23.393], [9.743, 9.6, 22.008], [2.406, 5.985, 19.65], [0.476, 0.299, 19.413], [3.129, 2.542, 19.307], [4.823, 0.853, 23.816], [7.216, 6.11, 21.815], [5.968, 9.6, 23.396], [2.164, 7.27, 15.194], [5.213, 10.33, 18.281], [8.284, 7.718, 13.404], [0.719, 6.101, 23.389], [5.196, 1.091, 16.586], [9.5, 9.495, 19.145], [8.355, 0.518, 20.074], [3.382, 7.851, 22.284], [5.964, 6.102, 23.396], [8.723, 1.779, 14.808], [9.661, 6.41, 14.036], [8.629, 7.853, 22.298], [0.682, 5.077, 19.567], [7.214, 9.602, 21.811], [8.043, 9.352, 16.138], [4.499, 6.103, 21.996], [10.077, 4.355, 23.818], [6.55, 10.439, 15.375], [2.018, 7.854, 23.762], [5.129, 5.912, 18.705], [9.745, 6.105, 22.003], [9.712, 6.296, 19.152], [2.998, 9.122, 14.443], [3.267, 0.701, 20.151], [3.385, 4.352, 22.281], [3.953, 10.346, 15.623], [8.806, 9.611, 14.233], [1.971, 2.604, 21.798], [7.606, 7.589, 15.486], [2.018, 4.348, 23.756], [6.54, 9.991, 19.712], [3.386, 0.851, 22.282], [8.632, 4.353, 22.296], [10.078, 0.853, 23.816], [9.747, 2.605, 22.004], [0.723, 9.599, 23.388], [2.626, 6.529, 17.75], [8.635, 0.852, 22.293], [2.018, 0.849, 23.752], [3.222, 7.876, 20.13], [1.181, 8.035, 16.814], [1.968, 6.108, 21.803], [10.076, 7.849, 23.82], [7.22, 2.607, 21.81], [1.653, 2.908, 18.227], [4.752, 9.728, 11.425], [2.978, 10.242, 12.678], [7.214, 0.689, 13.458], [2.416, 4.561, 14.128], [3.463, 2.936, 12.166], [1.295, 6.269, 13.367], [9.098, 8.373, 11.694], [9.898, 9.265, 17.132], [5.026, 2.678, 15.105], [4.443, 7.936, 18.132], [1.673, 2.105, 14.086], [1.235, 9.594, 15.345], [3.057, 4.275, 16.397], [8.687, 5.694, 16.053], [6.682, 6.608, 12.974], [4.319, 2.498, 17.779], [0.162, 0.648, 14.332], [9.922, 2.762, 19.143]]}, "structure_after_r2SCAN": {"cell_angstrom": [10.5, 10.5, 29.0], "elements": "O O O O Si O O Si Si Si O O Si O O O O Si Si O O O O O Si Si O Si O O O O O Si Si Si O Si Si Si Si O O O O O O Si O O O O O O O O O O Si Si Si O O Si O O Si O O O Si O O O O O Hf O O Hf O O O O Hf O O O O O O O Hf O Hf O Hf O O Hf O O Hf Hf Hf Hf O Hf Hf O O Hf O O Hf O O O O O O Hf Hf O Hf O O O O O Hf Hf Hf O O Hf O Hf O O Hf O O O O Y O Y O O Y O O O Y O O Sr Y O O Y Sr", "tags": "1011010000011000100100010110010101111111100011011001010111101110100100012111122221221221111122111222111211122112121221212111211212122222122112221111111111111111111", "positions_angstrom": [[1.53, 8.363, 12.563], [8.428, 9.501, 7.326], [1.114, 2.801, 9.585], [5.938, 3.702, 12.653], [6.46, 1.243, 5.85], [4.56, 8.118, 13.594], [7.334, 5.438, 5.567], [0.918, 10.482, 6.364], [5.293, 10.36, 8.095], [8.407, 6.592, 6.025], [3.147, 2.494, 5.933], [0.991, 3.987, 12.126], [5.141, 6.659, 13.222], [2.041, 4.934, 5.903], [6.105, 4.55, 7.817], [6.341, 0.931, 7.442], [5.282, 0.064, 9.642], [0.314, 2.493, 8.177], [7.405, 8.448, 8.022], [1.897, 9.758, 10.266], [0.814, 1.424, 7.086], [8.409, 8.034, 5.195], [5.873, 8.886, 7.633], [2.157, 6.214, 10.497], [0.693, 5.272, 6.771], [7.953, 9.392, 10.919], [5.389, 1.319, 12.09], [3.574, 0.929, 5.978], [9.287, 2.164, 8.57], [5.125, 3.046, 10.059], [3.861, 0.274, 7.454], [8.956, 3.918, 16.741], [2.281, 0.068, 5.466], [0.717, 9.368, 9.191], [1.554, 9.843, 11.888], [2.185, 3.428, 13.181], [5.069, 5.548, 14.472], [0.84, 6.368, 9.558], [9.281, 1.327, 9.99], [5.69, 4.041, 14.237], [7.965, 2.971, 15.903], [7.872, 6.982, 7.517], [10.147, 10.115, 5.416], [5.003, 0.852, 5.18], [6.824, 9.421, 12.122], [0.232, 7.869, 9.611], [0.218, 3.897, 7.436], [4.917, 2.793, 11.675], [0.354, 0.321, 12.248], [9.927, 5.966, 6.0], [1.153, 6.205, 7.998], [4.173, 7.97, 10.361], [7.592, 0.254, 5.19], [6.923, 2.155, 16.823], [3.555, 4.084, 7.944], [8.067, 0.558, 10.763], [4.093, 6.029, 12.154], [4.653, 5.498, 9.683], [0.267, 3.66, 10.721], [6.264, 4.364, 6.185], [3.795, 6.474, 10.603], [10.124, 0.012, 9.544], [7.15, 4.151, 14.997], [4.898, 4.13, 8.857], [9.554, 2.588, 11.043], [6.743, 2.852, 5.735], [3.355, 4.049, 6.318], [10.374, 5.156, 10.143], [0.94, 9.397, 7.568], [4.732, 4.597, 5.63], [8.635, 9.6, 5.717], [7.537, 8.599, 9.608], [4.041, 10.203, 21.789], [8.229, 8.476, 19.942], [2.141, 9.746, 17.638], [3.095, 4.992, 19.942], [6.271, 6.628, 19.373], [6.81, 1.457, 23.549], [1.512, 10.201, 21.583], [0.27, 3.203, 23.171], [6.81, 8.459, 23.56], [7.546, 6.753, 17.87], [6.81, 4.952, 23.555], [4.367, 4.957, 23.597], [1.687, 10.25, 19.473], [4.367, 8.451, 23.6], [4.046, 3.205, 21.784], [0.172, 8.6, 19.074], [7.304, 9.902, 17.863], [5.584, 8.512, 19.505], [8.056, 5.356, 19.904], [9.978, 6.988, 17.048], [5.515, 3.204, 23.178], [9.289, 10.203, 21.792], [1.984, 6.579, 19.48], [0.11, 0.893, 19.147], [3.044, 3.133, 19.062], [4.368, 1.456, 23.6], [6.761, 6.712, 21.6], [5.514, 10.203, 23.181], [2.075, 7.451, 15.111], [4.862, 10.881, 18.258], [8.214, 7.939, 13.305], [0.265, 6.704, 23.174], [5.053, 1.399, 16.422], [9.166, 10.084, 18.847], [7.984, 1.024, 19.831], [2.927, 8.454, 22.068], [5.51, 6.704, 23.181], [8.653, 2.036, 14.753], [9.555, 6.62, 13.999], [8.174, 8.455, 22.082], [0.266, 5.662, 19.407], [6.76, 10.205, 21.596], [7.785, 9.738, 15.886], [4.044, 6.706, 21.781], [9.622, 4.957, 23.602], [6.374, 10.88, 15.036], [1.563, 8.457, 23.547], [4.778, 6.41, 18.155], [9.29, 6.707, 21.788], [9.267, 6.872, 19.039], [2.983, 9.174, 14.379], [2.849, 1.333, 19.945], [2.93, 4.955, 22.066], [4.067, 10.003, 15.832], [8.698, 9.897, 14.053], [1.517, 3.206, 21.583], [7.425, 7.924, 15.278], [1.564, 4.951, 23.54], [6.264, 10.374, 19.519], [2.932, 1.454, 22.066], [8.178, 4.956, 22.08], [9.623, 1.455, 23.6], [9.293, 3.207, 21.788], [0.269, 10.201, 23.173], [2.243, 7.125, 17.61], [8.18, 1.455, 22.078], [1.563, 1.452, 23.537], [2.807, 8.467, 19.935], [0.88, 8.454, 16.672], [1.514, 6.71, 21.587], [9.621, 8.452, 23.604], [6.766, 3.21, 21.594], [1.56, 3.54, 18.033], [4.69, 9.708, 11.409], [2.94, 10.353, 12.663], [7.249, 0.993, 13.163], [2.344, 4.762, 14.077], [3.404, 3.107, 12.141], [1.155, 6.418, 13.301], [9.118, 8.556, 11.633], [9.64, 9.862, 16.83], [4.83, 2.894, 14.941], [4.072, 8.612, 17.815], [1.686, 2.24, 14.09], [1.196, 9.793, 15.13], [3.187, 5.056, 16.318], [8.419, 6.003, 15.947], [6.693, 6.728, 12.804], [4.218, 2.945, 17.53], [0.083, 0.883, 14.3], [9.832, 3.334, 19.052]]}, "run_times": ["melt and quench of 2 cells with the learned potential PET-MAD, 64 runs (163 atoms): 2,223 to 6,086 s each on 4 vCPUs (AMD EPYC, Intel Xeon).", "r²SCAN relaxation, 128 runs (163 atoms): 107 to 1,267 s each on 16 vCPUs (AMD EPYC, Intel Xeon).", "HSE06 single point, 4 runs (163 atoms): 440 to 743 s each on 16 vCPUs (AMD EPYC)."]}